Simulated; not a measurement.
{"material": "amorphous SiO₂/largely crystalline HfO₂ with an oxide layer of 75% Sn and 25% Nd", "family": "dipole layers between amorphous silica and largely crystalline hafnia", "design": {"dopant": "Sn", "codopant": "Nd", "share": 25}, "added_cations_1e14_per_cm2": {"Nd": 1.81, "Sn": 5.44}, "method": "Learned potentials made this structure. NEP89 quenched the two films, and PET-MAD relaxed them, and then, with every mass set to 25 u, melted the middle of the stack at 5000 K, held it at 3200 K for 4.5 ps, cooled it to 1400 K in 9 ps and then to 100 K, and relaxed it. r²SCAN in our DFT code at 500 eV (PAW, Γ point, dipole correction) then relaxed it for up to 12 steps, towards 0.12 eV/Å. Atoms tagged 0 stayed where the potentials put them, and those tagged 2 moved as one body. The undoped stacks' and crystalline oxides' values were calculated beforehand in our DFT code, with the same PAW files. A threshold shift is the vacuum step of a blank, which is the same stack with a layer of HfO₂, less this stack's. The learned potential is poor for open 4f shells, so it melted La in place of Nd, and only the DFT relaxation tells the two apart. There Nd is trivalent, with its 4f electrons held in the core, so their levels are left out of the gap.", "check_against_measurements": "This method missed its check: for six elements, differences between mean shifts were 0.32 V off, where 0.25 was allowed and predicting no change gives 0.44. That supports a large change's direction, and not its size. The other quantities are unchecked. No measured shift was compared for Nd. No measured shift was compared for Sn.", "limits": "There is no silicon channel, gate metal or fixed charge, and the layer was put at the interface by hand. The potentials have no explicit long-range electrostatics. PET-MAD's energies favour large dipoles more than r²SCAN's do, so it probably exaggerates differences between layers. The slab's free faces can set its gap. The melt's height is fixed by an assumed volume for each oxide, which the added thickness mostly repeats.", "note": "This is one small glass. Its step scatters from glass to glass by 0.6 to 1.2 V, depending on the layer, so only the mean of many is a prediction. A state's shares are as our DFT code divides it among the atoms, and another division would give other shares.", "caution": "Some of these results are doubtful; see the notes after them.", "zero_of_the_shifts": "The blank only adds HfO₂ to HfO₂, which should shift nothing, yet its vacuum step lies 0.26 ± 0.05 V from that of the stack with no layer, for an unknown cause. So the zero of these shifts is unsure by about that much, and those from the blank were mostly more negative than the measured ones. This layer's mean shift is negative from the blank and positive from the stack with no layer, so the calculation doesn't show which way it moves a threshold.", "threshold_shift_of_all_cells_V": {"mean": -0.174, "standard_error": 0.07, "cells": 122, "mean_from_the_stack_with_no_layer": 0.072}, "r2SCAN": {"vacuum_step_hafnia_less_silica_eV": 1.284, "slab_gap_eV": 1.598, "highest_filled_state_shares": {"O": 0.95, "Si": 0.0, "Hf": 0.05, "Nd": 0.0, "Sn": 0.0}, "lowest_empty_state_shares": {"O": 0.5, "Si": 0.49, "Hf": 0.0, "Nd": 0.0, "Sn": 0.01}, "threshold_shift_V": -2.854, "largest_force_left_eV_per_angstrom": 0.102, "dopants": {"Nd": {"effective_coordination_number": 5.3, "oxygen_bond_angstrom": 2.364, "share_of_its_oxygens_on_Si": 0.17, "share_of_its_oxygens_on_Hf": 0.75}, "Sn": {"effective_coordination_number": 5.33, "oxygen_bond_angstrom": 2.051, "share_of_its_oxygens_on_Si": 0.3, "share_of_its_oxygens_on_Hf": 0.56}}, "Si_O_Si_bridges": 42, "oxygens_on_one_Si": 11, "O_O_bonds": 0}, "structure_from_the_learned_potentials": {"cell_angstrom": [10.5, 10.5, 29.0], "elements": "O Si Si O O Si Si O O Si O O O O O O Si Si O O O O O Si O O O O O Si O O Si Si Si O O O O O Si O Si O O Si O Si O O O O O O Si Si Si O Si O Si O O O O O Si Si Si O O O O O O O Hf O O Hf Hf O Hf O Hf O O Hf O O O Hf O O Hf O Hf O O Hf O O O O Hf O O O Hf Hf O O O Hf O Hf O Hf O O O Hf O Hf O Hf O O O Hf O O Hf O O Hf O Hf O O O Hf O O O O Nd O O O Sn O Sn Sn O O Sn O Sn Nd O O O O O O Sn", "tags": "01110110100100100000110011110000010110001101001101000110001101001101100012212112121121211212222111121122221221122221211121122112121112212211212211111111111111111111111", "positions_angstrom": [[3.617, 1.126, 7.179], [9.768, 5.642, 14.047], [7.971, 0.438, 11.874], [8.394, 1.152, 10.311], [2.63, 7.328, 5.352], [6.79, 4.644, 10.703], [2.372, 2.086, 11.26], [6.095, 4.151, 5.589], [0.509, 6.03, 15.076], [1.507, 3.139, 5.975], [9.418, 0.23, 5.806], [1.906, 8.228, 9.793], [2.141, 4.634, 5.736], [0.182, 6.115, 5.798], [6.294, 3.228, 9.96], [10.441, 2.784, 5.643], [6.279, 2.517, 5.78], [1.749, 6.162, 6.128], [7.219, 9.412, 6.658], [8.988, 1.961, 7.729], [9.008, 8.179, 18.668], [8.784, 4.439, 14.488], [2.459, 2.173, 5.078], [8.832, 9.543, 6.759], [6.638, 4.168, 12.205], [4.938, 8.178, 10.995], [10.143, 7.209, 10.733], [1.986, 6.292, 11.606], [9.32, 8.074, 6.362], [2.61, 7.685, 8.448], [4.846, 8.746, 6.119], [6.202, 2.205, 7.378], [6.778, 5.261, 6.58], [5.562, 9.111, 12.183], [9.443, 6.507, 6.734], [9.221, 9.975, 12.099], [7.804, 1.44, 13.146], [1.699, 2.822, 7.57], [9.465, 6.393, 8.366], [7.808, 2.2, 5.328], [1.105, 4.897, 11.538], [5.861, 5.923, 10.289], [3.26, 8.761, 5.895], [0.331, 4.807, 10.1], [5.09, 1.649, 5.063], [9.194, 1.832, 6.104], [2.812, 1.783, 9.712], [1.17, 7.665, 11.141], [9.324, 9.931, 8.257], [8.294, 5.166, 10.388], [3.969, 6.852, 8.761], [2.619, 8.9, 7.373], [6.53, 4.688, 8.079], [0.983, 1.28, 11.466], [3.666, 0.574, 13.475], [3.077, 2.262, 8.206], [6.088, 8.315, 7.025], [6.265, 6.781, 6.535], [9.637, 5.899, 9.891], [2.142, 3.67, 11.597], [3.602, 1.123, 5.548], [3.583, 1.641, 12.231], [8.343, 5.433, 6.235], [1.749, 6.509, 7.736], [6.56, 10.231, 11.508], [4.185, 9.69, 12.81], [5.746, 3.326, 8.456], [8.914, 0.86, 8.88], [5.239, 7.29, 9.698], [5.972, 8.356, 8.658], [3.092, 10.142, 5.045], [4.138, 3.494, 8.306], [6.416, 5.779, 14.316], [0.275, 7.914, 21.931], [0.324, 9.665, 23.886], [9.216, 1.673, 16.722], [1.69, 9.663, 22.411], [1.196, 1.187, 18.262], [5.212, 7.492, 15.691], [6.938, 2.656, 22.43], [0.147, 7.656, 19.868], [5.527, 0.911, 21.941], [4.871, 2.321, 16.078], [1.066, 9.681, 20.131], [9.53, 4.407, 23.522], [9.023, 7.104, 13.986], [8.382, 9.661, 23.951], [4.548, 7.025, 17.557], [1.476, 6.178, 20.308], [8.05, 4.406, 22.143], [2.985, 1.881, 16.664], [6.938, 6.157, 22.429], [3.125, 9.661, 23.946], [8.384, 6.161, 23.951], [1.689, 2.662, 22.408], [3.574, 0.503, 19.19], [2.163, 9.694, 18.302], [8.183, 6.746, 16.515], [6.865, 2.503, 20.166], [6.942, 9.658, 22.425], [1.445, 2.681, 20.335], [6.543, 9.832, 20.229], [5.568, 2.657, 23.902], [5.523, 4.406, 21.943], [1.688, 6.163, 22.411], [2.804, 7.914, 22.127], [1.15, 7.927, 18.168], [8.053, 7.908, 22.138], [9.528, 7.909, 23.521], [5.621, 4.272, 19.72], [4.446, 5.491, 18.762], [5.524, 7.902, 21.943], [8.383, 2.656, 23.955], [9.531, 0.91, 23.52], [5.569, 6.155, 23.902], [2.941, 2.458, 18.768], [0.273, 4.412, 21.93], [5.388, 1.065, 19.84], [1.878, 4.108, 18.297], [9.416, 6.014, 20.042], [0.326, 2.662, 23.887], [6.928, 3.914, 14.117], [4.216, 2.773, 20.356], [4.272, 4.41, 23.523], [5.568, 9.659, 23.892], [8.006, 6.139, 18.536], [9.575, 2.916, 19.419], [2.807, 0.911, 22.125], [1.256, 9.893, 16.476], [4.272, 7.91, 23.523], [3.779, 8.65, 18.131], [6.819, 5.856, 20.219], [0.016, 1.12, 19.88], [2.803, 4.415, 22.127], [0.324, 6.161, 23.888], [7.387, 9.436, 18.511], [0.278, 0.916, 21.929], [4.273, 0.909, 23.522], [8.867, 0.366, 19.098], [6.441, 7.641, 18.211], [8.055, 0.909, 22.135], [0.37, 4.537, 19.698], [3.126, 2.662, 23.938], [3.126, 6.164, 23.943], [6.9, 2.318, 15.534], [1.247, 8.691, 12.357], [10.186, 7.986, 16.336], [6.365, 8.283, 13.269], [4.928, 2.816, 18.065], [3.017, 5.959, 16.25], [1.047, 1.343, 16.034], [4.846, 3.875, 14.878], [8.015, 2.287, 18.296], [0.521, 10.449, 12.85], [10.159, 0.523, 14.576], [6.537, 0.78, 17.979], [8.235, 0.855, 15.153], [7.896, 9.451, 15.826], [1.288, 4.863, 16.55], [4.138, 6.052, 14.265], [7.292, 4.218, 18.175], [10.265, 5.444, 17.802], [2.131, 0.453, 14.032], [0.942, 3.233, 15.474], [0.003, 5.038, 12.7], [4.682, 0.948, 14.634], [7.179, 7.542, 14.955]]}, "structure_after_r2SCAN": {"cell_angstrom": [10.5, 10.5, 29.0], "elements": "O Si Si O O Si Si O O Si O O O O O O Si Si O O O O O Si O O O O O Si O O Si Si Si O O O O O Si O Si O O Si O Si O O O O O O Si Si Si O Si O Si O O O O O Si Si Si O O O O O O O Hf O O Hf Hf O Hf O Hf O O Hf O O O Hf O O Hf O Hf O O Hf O O O O Hf O O O Hf Hf O O O Hf O Hf O Hf O O O Hf O Hf O Hf O O O Hf O O Hf O O Hf O Hf O O O Hf O O O O Nd O O O Sn O Sn Sn O O Sn O Sn Nd O O O O O O Sn", "tags": "01110110100100100000110011110000010110001101001101000110001101001101100012212112121121211212222111121122221221122221211121122112121112212211212211111111111111111111111", "positions_angstrom": [[3.617, 1.126, 7.179], [9.792, 5.574, 13.986], [7.957, 0.406, 11.84], [8.374, 1.168, 10.294], [2.63, 7.328, 5.352], [6.818, 4.593, 10.687], [2.394, 2.034, 11.24], [6.095, 4.151, 5.589], [0.526, 5.98, 15.008], [1.507, 3.139, 5.975], [9.418, 0.23, 5.806], [1.892, 8.225, 9.78], [2.141, 4.634, 5.736], [0.182, 6.115, 5.798], [6.314, 3.188, 9.933], [10.441, 2.784, 5.643], [6.279, 2.517, 5.78], [1.749, 6.162, 6.128], [7.219, 9.412, 6.658], [8.988, 1.961, 7.729], [9.042, 8.082, 18.543], [8.818, 4.356, 14.403], [2.459, 2.173, 5.078], [8.832, 9.543, 6.759], [6.683, 4.055, 12.158], [4.998, 8.099, 11.009], [10.152, 7.161, 10.719], [2.006, 6.253, 11.539], [9.32, 8.074, 6.362], [2.61, 7.685, 8.448], [4.846, 8.746, 6.119], [6.202, 2.205, 7.378], [6.778, 5.261, 6.58], [5.598, 9.092, 12.161], [9.443, 6.507, 6.734], [9.23, 9.958, 12.008], [7.777, 1.389, 13.115], [1.699, 2.822, 7.57], [9.465, 6.393, 8.366], [7.808, 2.2, 5.328], [1.139, 4.85, 11.478], [5.875, 5.866, 10.255], [3.26, 8.761, 5.895], [0.362, 4.777, 10.037], [5.09, 1.649, 5.063], [9.194, 1.832, 6.104], [2.839, 1.735, 9.69], [1.173, 7.627, 11.127], [9.324, 9.931, 8.257], [8.314, 5.112, 10.348], [3.969, 6.852, 8.761], [2.619, 8.9, 7.373], [6.53, 4.688, 8.079], [0.997, 1.241, 11.411], [3.673, 0.489, 13.433], [3.077, 2.262, 8.206], [6.088, 8.315, 7.025], [6.265, 6.781, 6.535], [9.654, 5.859, 9.877], [2.18, 3.629, 11.53], [3.602, 1.123, 5.548], [3.598, 1.596, 12.212], [8.343, 5.433, 6.235], [1.749, 6.509, 7.736], [6.551, 10.216, 11.419], [4.183, 9.627, 12.721], [5.746, 3.326, 8.456], [8.918, 0.859, 8.885], [5.261, 7.252, 9.693], [5.972, 8.356, 8.658], [3.092, 10.142, 5.045], [4.138, 3.494, 8.306], [6.436, 5.695, 14.142], [0.305, 7.806, 21.82], [0.354, 9.557, 23.775], [9.241, 1.613, 16.645], [1.72, 9.556, 22.3], [1.183, 1.103, 18.148], [5.245, 7.34, 15.583], [6.968, 2.549, 22.318], [0.19, 7.548, 19.755], [5.557, 0.804, 21.83], [4.876, 2.196, 16.027], [1.085, 9.587, 19.987], [9.56, 4.3, 23.41], [9.032, 7.017, 13.895], [8.412, 9.553, 23.84], [4.578, 6.968, 17.474], [1.498, 6.072, 20.185], [8.08, 4.299, 22.032], [2.977, 1.736, 16.561], [6.968, 6.05, 22.318], [3.155, 9.554, 23.834], [8.414, 6.053, 23.84], [1.719, 2.555, 22.297], [3.573, 0.398, 19.08], [2.154, 9.614, 18.127], [8.168, 6.625, 16.412], [6.866, 2.402, 20.041], [6.972, 9.551, 22.314], [1.455, 2.562, 20.226], [6.566, 9.729, 20.103], [5.598, 2.549, 23.79], [5.553, 4.298, 21.832], [1.718, 6.056, 22.3], [2.834, 7.806, 22.016], [1.208, 7.822, 18.043], [8.083, 7.801, 22.026], [9.558, 7.802, 23.41], [5.605, 4.196, 19.624], [4.444, 5.45, 18.708], [5.554, 7.795, 21.831], [8.413, 2.549, 23.843], [9.561, 0.802, 23.409], [5.599, 6.047, 23.791], [2.94, 2.35, 18.682], [0.303, 4.304, 21.818], [5.382, 0.948, 19.758], [1.866, 3.995, 18.199], [9.434, 5.917, 19.944], [0.356, 2.555, 23.776], [6.964, 3.814, 14.075], [4.223, 2.658, 20.252], [4.302, 4.303, 23.412], [5.598, 9.551, 23.781], [8.009, 6.05, 18.46], [9.591, 2.819, 19.319], [2.837, 0.803, 22.014], [1.11, 9.818, 16.358], [4.302, 7.802, 23.412], [3.807, 8.67, 17.777], [6.836, 5.755, 20.111], [0.028, 1.008, 19.792], [2.833, 4.308, 22.016], [0.354, 6.053, 23.776], [7.417, 9.359, 18.391], [0.308, 0.809, 21.818], [4.303, 0.802, 23.41], [8.876, 0.283, 18.987], [6.452, 7.561, 18.116], [8.085, 0.802, 22.023], [0.38, 4.438, 19.618], [3.156, 2.554, 23.827], [3.156, 6.056, 23.831], [6.918, 2.231, 15.487], [1.223, 8.648, 12.338], [10.162, 7.854, 16.319], [6.493, 8.379, 13.25], [4.914, 2.774, 17.958], [3.05, 5.847, 16.196], [0.968, 1.307, 16.009], [4.884, 3.75, 14.812], [8.018, 2.207, 18.231], [0.517, 10.423, 12.812], [10.14, 0.602, 14.454], [6.541, 0.7, 17.852], [8.234, 0.76, 15.119], [7.971, 9.354, 15.784], [1.307, 4.805, 16.481], [4.155, 5.863, 14.255], [7.306, 4.132, 18.057], [10.294, 5.41, 17.707], [2.139, 0.365, 13.964], [0.974, 3.183, 15.396], [0.042, 4.976, 12.638], [4.717, 0.814, 14.577], [7.195, 7.43, 14.868]]}, "notes_on_the_results": {"known_limit": "Where our DFT code holds a lanthanide's 4f shell in the core, it uses pslibrary's PAW files with an added f projector. That projector was set by agreement with VASP, so a repeat in VASP isn't wholly independent. "}, "run_times": ["melt and quench of 2 cells with the learned potential PET-MAD, 64 runs (167 atoms): 2,183 to 5,127 s each on 4 vCPUs (AMD EPYC, Intel Xeon).", "r²SCAN relaxation in our DFT code, 128 runs (167 atoms): 126 to 1,354 s each on 16 vCPUs (AMD EPYC, Intel Xeon).", "HSE06 single point in our DFT code, 3 runs (167 atoms): 932 to 1,155 s each on 16 vCPUs (Intel Xeon)."]}